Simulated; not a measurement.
{"formula": "Ca2Rh4InSn3", "space_group": "P-4m2", "property": "orbital make-up of the electronic states", "method": {"name": "r²SCAN, with Löwdin's projections of the states", "program": "our DFT code", "known_error": "In our tests on 61 crystals, our DFT code and VASP agreed within 0.05 eV on a centre and 1 point on a share nine times in ten, but another choice of orbitals often changes a share by 10 to 60% of itself, and typically moves a centre by 0.1 eV, or by 0.3 for an early metal's d and 0.7 for a metal's p."}, "notes": ["Our DFT code projects the states on free atoms' orbitals, made orthogonal by Löwdin's method, and our own script averages over energy, so counts and shares are approximate.", "A shell's centre is the mean energy of the middle 80% of its filled states, over all its element's atoms, and its marks are the means around their 10% and 90% points. Its count includes its share of the bonds, so a formally empty shell has one too.", "Energies are from the Fermi level, and states are counted down to −12 eV, or −17 for In 5s, In 5p, Sn 5s and Sn 5p. A shell may have gaps between its marks, so its centre is a mean and needn't be a level. Weight in a distant band can pull a mark far out, and the centre too.", "Densities of states are of both spins, and are converged to about 5%, except beside narrow peaks and in dips. Those at the Fermi level are averaged over about 0.1 eV, so beside a steep edge they take in its tail.", "The rest of the states lies in shells that aren't named, such as most elements' outer s, or in no orbital, as between the atoms. Most metals' empty p shells aren't projected on, so their neighbours' counts and shares take in part of that weight.", "The empty d shell of Ca is projected on for the shares, and not for the counts.", "The d shell of Ca is wide enough to take in part of the neighbours' states, so its weight at the Fermi level can be too high.", "These states are calculated without spin–orbit coupling, which would split In 5p and Sn 5p."], "values": {"filled_shells": {"Rh 4d": {"electrons_per_atom": 8.6, "centre_eV": -2.36, "lower_mark_eV": -4.0, "upper_mark_eV": -1.2}, "In 5s": {"electrons_per_atom": 1.2, "centre_eV": -5.99, "lower_mark_eV": -8.8, "upper_mark_eV": -2.2}, "In 5p": {"electrons_per_atom": 2.1, "centre_eV": -3.3, "lower_mark_eV": -8.0, "upper_mark_eV": -0.6}, "Sn 5s": {"electrons_per_atom": 1.4, "centre_eV": -7.95, "lower_mark_eV": -9.1, "upper_mark_eV": -3.6}, "Sn 5p": {"electrons_per_atom": 2.8, "centre_eV": -3.17, "lower_mark_eV": -5.0, "upper_mark_eV": -0.7}}, "states_at_the_fermi_level_per_eV_per_atom": 0.47, "mean_states_per_eV_per_atom_in_ranges_from_the_fermi_level": {"−1.5 to 0 eV": 0.56, "−0.3 to 0 eV": 0.45, "0 to 0.3 eV": 0.48, "0 to 1.5 eV": 0.51}, "shares_at_the_fermi_level_percent": {"Rh 4d": 39, "Sn 5p": 26, "Ca 3d": 13, "In 5p": 9, "Sn 5s": 3, "In 5s": 1, "the rest": 8}, "states_at_the_fermi_level_per_eV_per_atom_of_its_element": {"Ca 3d": 0.3, "Rh 4d": 0.46, "In 5s": 0.064, "In 5p": 0.44, "Sn 5s": 0.05, "Sn 5p": 0.4}}, "structure": {"cell": {"a": 4.426, "c": 10.863}, "sites": [["Ca", "2g", 0, 0.5, 0.2429], ["Rh", "1a", 0, 0, 0], ["Rh", "1b", 0.5, 0.5, 0], ["Rh", "2g", 0, 0.5, 0.6361], ["In", "1c", 0.5, 0.5, 0.5], ["Sn", "1d", 0, 0, 0.5], ["Sn", "2g", 0, 0.5, 0.8732]], "relaxed_in": "r²SCAN", "starting_structure": "a calculated one from the Alexandria database"}, "ground_state": {"method": "r²SCAN", "program": "our DFT code", "energy_above_hull_meV_per_atom": 10, "magnetic_order": "none"}, "notes_on_the_results": {"notes": ["Within 1.5 eV of the Fermi level the density of states, per eV and atom and averaged over about 0.1 eV, is highest (1.33) at the lower end of that range. Within 1.5 eV of the Fermi level it is lowest (0.40) at the upper end of that range."]}, "run_times": {"this_property": ["Our DFT code, r²SCAN single point with density of states, 2 runs (10 atoms, 256 k-points, 1,350-point k-mesh for the density of states): 33 to 40 s each on 16 vCPUs (AMD EPYC).", "Of these, the runs added for the analysis of the shells (methods run: r²SCAN) used 8.8 vCPU-minutes.", "Of these, the runs added for the analysis of the Fermi level (methods run: r²SCAN) used 11 vCPU-minutes.", "A calculation may also rest on runs that weren't added for it."]}}